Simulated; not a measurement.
{"formula": "In2Bi", "space_group": "I4/mmm", "property": "orbital make-up of the electronic states", "method": {"name": "r²SCAN+rVV10, with Löwdin's projections of the states", "program": "our DFT code", "known_error": "In our tests on 61 crystals, our DFT code and VASP agreed within 0.05 eV on a centre and 1 point on a share nine times in ten, but another choice of orbitals often changes a share by 10 to 60% of itself, and typically moves a centre by 0.1 eV, or by 0.3 for an early metal's d and 0.7 for a metal's p."}, "notes": ["Our DFT code projects the states on free atoms' orbitals, made orthogonal by Löwdin's method, and our own script averages over energy, so counts and shares are approximate.", "A shell's centre is the mean energy of the middle 80% of its filled states, over all its element's atoms, and its marks are the means around their 10% and 90% points. Its count includes its share of the bonds, so a formally empty shell has one too.", "Energies are from the Fermi level, and states are counted down to −17 eV. A shell may have gaps between its marks, so its centre is a mean and needn't be a level. Weight in a distant band can pull a mark far out, and the centre too.", "Densities of states are of both spins, and are converged to about 5%, except beside narrow peaks and in dips. Those at the Fermi level are averaged over about 0.1 eV, so beside a steep edge they take in its tail.", "The rest of the states lies in shells that aren't named, such as most elements' outer s, or in no orbital, as between the atoms.", "These states are calculated without spin–orbit coupling, which would split Bi 6p and In 5p."], "caution": "The crystal's structure or ground state is in some doubt; see the notes after the results.", "structure": {"cell": {"a": 4.123, "c": 9.899}, "sites": [["In", "4e", 0, 0, 0.3353], ["Bi", "2a", 0, 0, 0]], "relaxed_in": "r²SCAN+rVV10", "starting_structure": "a calculated one from the Alexandria database"}, "values": {"filled_shells": {"In 5s": {"electrons_per_atom": 1.4, "centre_eV": -4.51, "lower_mark_eV": -7.5, "upper_mark_eV": -1.0}, "In 5p": {"electrons_per_atom": 1.6, "centre_eV": null, "lower_mark_eV": null, "upper_mark_eV": -0.6}, "Bi 6s": {"electrons_per_atom": 1.8, "centre_eV": -10.63, "lower_mark_eV": -12.0, "upper_mark_eV": -4.3}, "Bi 6p": {"electrons_per_atom": 3.0, "centre_eV": -2.9, "lower_mark_eV": -6.6, "upper_mark_eV": -0.5}}, "states_at_the_fermi_level_per_eV_per_atom": 0.49, "mean_states_per_eV_per_atom_in_ranges_from_the_fermi_level": {"−1.5 to 0 eV": 0.51, "−0.3 to 0 eV": 0.51, "0 to 0.3 eV": 0.48, "0 to 1.5 eV": 0.48}, "shares_at_the_fermi_level_percent": {"In 5p": 38, "Bi 6p": 38, "In 5s": 19, "Bi 6s": 3, "the rest": 3}, "states_at_the_fermi_level_per_eV_per_atom_of_its_element": {"In 5s": 0.14, "In 5p": 0.28, "Bi 6s": 0.037, "Bi 6p": 0.55}}, "ground_state": {"method": "r²SCAN+rVV10", "program": "our DFT code", "energy_above_hull_meV_per_atom": 85, "magnetic_order": "none"}, "notes_on_the_results": {"notes": ["Part of In 5p lies far down, among the s bands, which pull its lower mark down to −10.5 eV, and can pull its centre too, which comes out at −3.76 eV, so neither is given as a value.", "Within 1.5 eV of the Fermi level the density of states, per eV and atom and averaged over about 0.1 eV, is highest (0.56) at the upper end of that range. Within 1.5 eV of the Fermi level it is lowest (0.44) at +0.75 eV.", "The remaining notes are on the crystal's structure and ground state.", "Another structure of this formula, one from the Materials Project in space group P6_3/mmc, lies 36 meV per atom below the crystal."]}, "run_times": {"this_property": ["Our DFT code, r²SCAN+rVV10 single point with density of states (3 atoms, 9×9×9 k-mesh, 17×17×17 k-mesh for the density of states): 27 s on 4 vCPUs (Intel Xeon)."]}}